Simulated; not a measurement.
{"formula": "CsYP2O7", "space_group": "P2_1/c", "property": "surface energy and band edges", "of": {"face": "(0 0 1)", "termination": "O, with O at 0.10 Å and Cs at 0.42 Å beneath it as cut"}, "method": {"name": "r²SCAN on a slab, with HSE06 for the band edges that are marked so", "program": "dft", "known_error": "In our tests on ten faces, ionisation energies were on average 0.4 eV off in HSE06 and 0.8 in r²SCAN, and up to 1.1 and 1.7 too low (MgO), and seven faces' affinities 0.3 and 0.4 eV off on average, and up to 0.9 and 1.2; the surface energy is untested."}, "notes": ["The band edges are the crystal's own, and leave out the face's states in the gap.", "The cut parts a slightly buckled plane of atoms, and a face that ends in the whole plane can have very different values.", "The cut breaks 6.9 Cs–O (3.12 to 3.49 Å) and 4.6 Y–O (2.21 to 2.25 Å) bonds per nm², for the two new faces together.", "The slab is bare and stoichiometric. A learned potential (PET-OMat) chose its cut and starting positions, from which r²SCAN relaxed it, with its middle held. A reconstruction may have been missed.", "The remaining notes are on the crystal's structure and ground state.", "The gap in r²SCAN is typically 20 to 30% too narrow, by our tests."], "values": {"surface_energy_J_per_m2": 0.56, "ionisation_energy_eV": 7.33, "electron_affinity_eV": 1.43, "ionisation_energy_hse06_eV": 8.18, "electron_affinity_hse06_eV": 1.23, "gap_at_face_eV": 5.31, "filled_surface_states_above_valence_top_eV": 0.59, "tensile_surface_stress_averaged_over_directions_N_per_m": 0.5, "outer_atoms_move_out_from_slab_middle_A": {"O": 0.01}}, "structure": {"cell": {"a": 7.927, "b": 10.96, "c": 8.811, "beta": 104.36}, "sites": [["Cs", "4e", 0.1976, 0.1877, 0.0544], ["Y", "4e", 0.2364, 0.5989, 0.2532], ["P", "4e", 0.1305, 0.5977, 0.8214], ["P", "4e", 0.4264, 0.6309, 0.6833], ["O", "4e", 0.0042, 0.5042, 0.728], ["O", "4e", 0.084, 0.7262, 0.7587], ["O", "4e", 0.149, 0.5881, 0.9953], ["O", "4e", 0.319, 0.5633, 0.7938], ["O", "4e", 0.3275, 0.6057, 0.5159], ["O", "4e", 0.395, 0.0716, 0.7722], ["O", "4e", 0.4386, 0.7347, 0.2265]], "relaxed_in": "r²SCAN", "starting_structure": "a calculated one from the Materials Project", "slab": {"atoms": 132, "thickness_A": 25.6, "surface_cell": {"a": 7.93, "b": 10.96, "gamma": 90.0}}}, "ground_state": {"method": "r²SCAN", "program": "dft", "energy_above_hull_meV_per_atom": 0, "magnetic_order": "none"}, "run_times": {"this_property": ["The learned potential PET-OMat, first guess at the structure, which DFT may not use (44 atoms): 13 s on 4 vCPUs (Intel Xeon).", "The learned potential PET-OMat, screening and relaxations of candidate slabs, 4 runs: from 3.4 min (at most 128 atoms, 1 face) to 20 min (at most 200 atoms, 8 faces) on 16 vCPUs (AMD EPYC), summing to 40 min.", "r²SCAN relaxation in a fixed cell, 8 runs (cell with vacuum): from 43 s (44 atoms, 6 k-points, 8 steps) to 6.8 min (132 atoms, 6 k-points, 10 steps) on 16 vCPUs, summing to 14 min.", "r²SCAN single point, 14 runs: from 8 s (44 atoms, 18 k-points) to 2.0 min (132 atoms, 6 k-points, cell with vacuum) on 16 vCPUs, summing to 8.1 min.", "r²SCAN single point (44 atoms, 4 k-points, cell with vacuum): 35 s on 4 vCPUs (Intel Xeon).", "r²SCAN single point with band energies, 4 runs (cell with vacuum): from 1.8 min (88 atoms, 9 k-points, bands at 20 k-points) to 5.1 min (132 atoms, 6 k-points, bands at 17 k-points) on 16 vCPUs (Intel Xeon), summing to 13 min.", "r²SCAN single point with band energies, 2 runs (44 atoms, bands at 1 k-point): 28 s (8 k-points) and 30 s (12 k-points) on 4 vCPUs (Intel Xeon).", "HSE06 single point (44 atoms, 8 k-points): 37 s on 32 vCPUs (Intel Xeon).", "HSE06 single point, 4 runs (cell with vacuum): from 27 s (44 atoms, 4 k-points) to 3.5 min (88 atoms, 4 k-points) on 16 vCPUs, summing to 7.2 min.", "Together these used 22 vCPU-hours.", "These runs were for 4 cuts of its faces together."]}}